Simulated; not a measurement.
{"formula": "SiO2", "space_group": "C2/m", "property": "surface energy and band edges", "of": {"face": "(3 1 0)", "termination": "Si, with 2 O at 0.18 Å beneath it as cut"}, "method": {"name": "r²SCAN on a slab", "program": "dft"}, "notes": ["The cut breaks 3.7 Si–O (1.60 to 1.62 Å) bonds per nm², for the two new faces together.", "The slab is bare and stoichiometric. A learned potential (PET-OMat) chose its cut and starting positions, from which r²SCAN relaxed it.", "The remaining notes are on the crystal's structure and ground state.", "The gap in r²SCAN is typically 20 to 30% too narrow, by our tests."], "caution": "Some of these results are doubtful; see the notes after them.", "values": {"surface_energy_J_per_m2": null, "ionisation_energy_eV": null, "electron_affinity_eV": null}, "structure": {"cell": {"a": 14.087, "b": 13.651, "c": 7.443, "beta": 102.4}, "sites": [["Si", "8j", 0.0998, 0.1134, 0.4487], ["Si", "8j", 0.1112, 0.2239, 0.0824], ["Si", "8j", 0.2288, 0.1124, 0.8429], ["O", "4g", 0, 0.2534, 0], ["O", "4h", 0, 0.1506, 0.5], ["O", "4i", 0.0883, 0, 0.3844], ["O", "4i", 0.2583, 0, 0.8904], ["O", "8j", 0.1236, 0.1793, 0.2859], ["O", "8j", 0.1448, 0.1437, 0.9493], ["O", "8j", 0.1763, 0.3211, 0.0906], ["O", "8j", 0.1886, 0.125, 0.6243]], "relaxed_in": "r²SCAN", "starting_structure": "a calculated one from the Materials Project", "slab": {"atoms": 108, "thickness_A": 13.0, "surface_cell": {"a": 7.44, "b": 21.65, "gamma": 86.0}}}, "ground_state": {"method": "r²SCAN", "program": "dft", "energy_above_hull_meV_per_atom": 17, "magnetic_order": "none"}, "notes_on_the_results": {"notes": ["More than 3.5 Å below the face, neighbouring atoms move 0.5 Å against each other as the slab relaxes, so it may no longer be a piece of this crystal. So its figures are unreliable, and none is given as a value.", "The remaining notes are on the crystal's structure and ground state.", "The crystal lies 17 meV per atom above another structure of this formula, a measured one (COD 9005017) in space group P3_221."], "on_the_method": {"known_error": "None applies, since it gives no value."}}, "run_times": {"this_property": ["The learned potential PET-OMat, first guess at the structure, which DFT may not use (36 atoms): 8 s on 4 vCPUs (AMD EPYC).", "The learned potential PET-OMat, screening and relaxations of candidate slabs, 3 runs (at most 128 atoms): from 5.9 min (1 face) to 16 min (13 faces) on 16 vCPUs, summing to 29 min.", "r²SCAN relaxation in a fixed cell, 5 runs (cell with vacuum): from 40 s (72 atoms, 6 k-points, 6 steps) to 3.9 min (108 atoms, 3 k-points, 21 steps) on 16 vCPUs (Intel Xeon), summing to 12 min.", "r²SCAN single point, 9 runs: from 7 s (36 atoms, 24 k-points) to 1.8 min (108 atoms, 8 k-points, cell with vacuum) on 16 vCPUs (Intel Xeon), summing to 7.3 min.", "r²SCAN single point (36 atoms, 18 k-points): 34 s on 4 vCPUs (Intel Xeon).", "r²SCAN single point with band energies, 2 runs (cell with vacuum): 1.9 min (108 atoms, 6 k-points, bands at 17 k-points) and 2.8 min (180 atoms, 3 k-points, bands at 11 k-points) on 16 vCPUs (Intel Xeon).", "r²SCAN single point with band energies, 2 runs (36 atoms, bands at 1 k-point): 18 s (8 k-points) and 25 s (12 k-points) on 4 vCPUs (Intel Xeon).", "HSE06 single point with band energies (36 atoms, 8 k-points, bands at 1 k-point): 35 s on 16 vCPUs (Intel Xeon).", "HSE06 single point, 2 runs (2 k-points, cell with vacuum): 52 s (72 atoms) and 2.1 min (108 atoms) on 16 vCPUs (Intel Xeon).", "Together these used 15 vCPU-hours.", "These runs were for 3 cuts of its faces together."]}}